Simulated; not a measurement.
{"formula": "C18H10Cl2N4O4", "space_group": "P-1", "property": "relaxed structure and formation energy", "method": {"name": "r²SCAN+rVV10", "program": "dft", "known_error": "On molecular and organic crystals with hydrogen in our tests, none with a Hubbard U, it put 14 formation energies 0.1 eV per atom below their measured enthalpies, and made volumes 5% too small, on average. Its competing phases and elements may have used any of our builds. Put on one zero, their energies agreed within 0.13 meV per atom in nine of ten, but about one magnetic run in fifty ended in another state."}, "notes": ["The hull is built from a list of measured and predicted phases of these elements, in the same method. Most of those were relaxed by a learned potential and then loosely by DFT, which in a few left the potential's cell as it was.", "The formation energy leaves out zero-point energy, which matters with so much hydrogen.", "The cohesive energy is relative to free atoms, and not to free molecules.", "An organic compound can lie far above the hull and still keep, since its bonds change only over high barriers.", "The groups are judged by their atoms' distances, and leave out bonds to metals.", "A label such as C1 counts that element's sites, in the structure's order.", "The formation energy is relative to graphite, H₂ molecules, O₂ molecules, N₂ molecules and Cl₂ molecules.", "Our list of phases has no other structure of this formula, so none was compared.", "In a crystal of molecules, the gap in r²SCAN+rVV10 was typically 35 to 45% narrower than by G₀W₀ in our tests."], "values": {"formation_energy_eV_per_atom": -0.122, "energy_above_hull_meV_per_atom": 360, "cohesive_energy_eV_per_atom": 5.26, "band_gap_eV": 3.15, "gap_is_direct": false, "least_direct_gap_eV": 3.53, "density_g_per_cm3": 1.77, "volume_Å3_per_atom": 10.32, "magnetic_order": "none", "covalent_groups_of_non_metals_per_formula_unit": {"C18H10Cl2N4O4": 1}, "dimensions_of_bonding": 0, "is_polar": false, "nearest_neighbours_Å": {"C–H": 1.08, "C–N": 1.29, "C–O": 1.34, "C–C": 1.36, "C–Cl": 1.73}, "neighbours": {"C1": "1 N at 1.32 Å, 1 O at 1.34 Å and 1 C at 1.41 Å", "C2": "2 C at 1.36 and 1.46 Å and 1 O at 1.37 Å", "C3": "1 H at 1.08 Å, 1 N at 1.29 Å and 1 O at 1.36 Å (N–C–O 114°)", "C4": "3 C (1 at 1.39, 1 at 1.41 and 1 at 1.46 Å)", "C5": "2 C at 1.36 and 1.49 Å and 1 N at 1.39 Å", "C6": "1 H at 1.08 Å, 1 N at 1.34 Å and 1 C at 1.38 Å (N–C–C 122°)", "C7": "1 H at 1.08 Å and 2 C at 1.39 Å (C–C–C 119°)", "C8": "2 C at 1.38 and 1.39 Å (119° apart) and 1 Cl at 1.73 Å", "C9": "2 H at 1.09 Å (110° apart), 1 O at 1.45 Å and 1 C at 1.49 Å (O–C–C 111°)", "H1, H2, H3, H4 and H5": "1 C at 1.08 to 1.09 Å", "O1 and O2": "2 C at 1.34 to 1.45 Å (105 to 117° apart)", "N1 and N2": "2 C at 1.29 to 1.39 Å (105 to 119° apart)", "Cl": "1 C at 1.73 Å"}, "lowest_mixture_of_other_formulas": [{"formula": "C", "share_of_atoms": 0.395}, {"formula": "NH4Cl", "space_group": "P-43m", "share_of_atoms": 0.316, "formation_energy_eV_per_atom": -0.706, "structure_is_from": "the Materials Project"}, {"formula": "C3H3O3N3", "space_group": "C2/c", "share_of_atoms": 0.21, "formation_energy_eV_per_atom": -0.711, "structure_is_from": "the Materials Project"}, {"formula": "CO2", "space_group": "Pa-3", "share_of_atoms": 0.079, "formation_energy_eV_per_atom": -1.384, "structure_is_from": "the Materials Project"}], "energy_above_that_mixture_meV_per_atom": 360}, "measured": ["Measured at an unlisted temperature: a = 4.699 Å, b = 9.672 Å, c = 9.846 Å, α = 111.25°, β = 92.41° and γ = 91.90° (Organic & biomolecular chemistry, 2016; COD 7155012). The relaxed volume is 5.8% smaller. In the measured cell, the relaxed fractional coordinates put every atom but H within 0.20 Å of its measured place, and every H within 0.34 Å. A measured place of H is often rough, above all where it was found with X-rays, which hardly see H and put it too near the atom that it is bonded to.", "Measured: volume 10.88 Å³/atom (293 K, diffraction).", "Measured: volume 10.95 Å³/atom (293 K, diffraction)."], "structure": {"cell": {"a": 4.57, "b": 9.402, "c": 9.687, "alpha": 108.82, "beta": 92.23, "gamma": 94.17}, "sites": [["C", "2i", 0.0561, 0.1552, 0.3948], ["C", "2i", 0.0544, 0.1145, 0.7667], ["C", "2i", 0.1067, 0.6739, 0.1114], ["C", "2i", 0.0958, 0.9542, 0.7273], ["C", "2i", 0.1769, 0.2274, 0.7224], ["C", "2i", 0.1927, 0.6543, 0.6387], ["C", "2i", 0.3039, 0.9051, 0.8053], ["C", "2i", 0.3507, 0.7531, 0.7611], ["C", "2i", 0.3873, 0.2125, 0.6062], ["H", "2i", 0.2329, 0.6023, 0.0294], ["H", "2i", 0.2218, 0.5347, 0.6011], ["H", "2i", 0.4532, 0.3223, 0.5963], ["H", "2i", 0.4319, 0.9866, 0.8966], ["H", "2i", 0.4189, 0.8403, 0.3732], ["O", "2i", 0.1315, 0.8228, 0.1266], ["O", "2i", 0.2632, 0.1078, 0.4677], ["N", "2i", -0.0064, 0.7009, 0.562], ["N", "2i", 0.0715, 0.3622, 0.8024], ["Cl", "2i", 0.3878, 0.3114, 0.1449]], "relaxed_in": "r²SCAN+rVV10", "before_relaxation": {"source": "a measured one from the Crystallography Open Database", "space_group": "P-1", "cell": {"a": 4.699, "b": 9.672, "c": 9.846, "alpha": 111.25, "beta": 92.41, "gamma": 91.9}, "sites": [["C", "2i", 0.041, 0.1552, 0.4016], ["C", "2i", 0.0574, 0.1098, 0.7675], ["C", "2i", 0.1037, 0.6819, 0.1004], ["C", "2i", 0.1048, 0.9503, 0.7217], ["C", "2i", 0.1638, 0.2192, 0.7277], ["C", "2i", 0.2048, 0.6555, 0.623], ["C", "2i", 0.3066, 0.8992, 0.7951], ["C", "2i", 0.3549, 0.7496, 0.7453], ["C", "2i", 0.3637, 0.2054, 0.6106], ["H", "2i", 0.2029, 0.6121, 0.0297], ["H", "2i", 0.2404, 0.555, 0.5896], ["H", "2i", 0.404, 0.3025, 0.6059], ["H", "2i", 0.4092, 0.9648, 0.8773], ["H", "2i", 0.458, 0.831, 0.3659], ["O", "2i", 0.1208, 0.8282, 0.1208], ["O", "2i", 0.2451, 0.1049, 0.47], ["N", "2i", 0.0084, 0.7025, 0.5492], ["N", "2i", 0.0581, 0.3535, 0.815], ["Cl", "2i", 0.3912, 0.3191, 0.1661]]}}, "notes_on_the_results": {"notes": ["DFT reaches this structure both by itself and after a learned potential has taken the relaxation's first steps. No distortion of lower symmetry was looked for, except any that an order of spins or orbitals brings, so the crystal may be unstable against one.", "Its volume ends 6% smaller than in the measured structure from which it began. The calculation leaves out thermal and zero-point expansion.", "The strongest bonds, judged by their lengths, form separate C₁₈H₁₀O₄N₄Cl₂ groups, and the shortest contact between those is H–H at 2.00 Å. Between atoms other than H it is O–O at 3.25 Å.", "No moments survive from a start with parallel spins.", "The band gap is indirect, from the zone-boundary point k = (0.5, 0, −0.5) to the zone-boundary point k = (0, 0, 0.5). The least direct gap lies at the zone-boundary point k = (0, 0, 0.5). Here k is in the reciprocal axes of the conventional cell."]}, "run_times": {"relaxation_and_ground_state": ["The learned potential PET-MAD, first guess at the structure, which DFT may not use (38 atoms): 22 s on 4 vCPUs (AMD EPYC).", "r²SCAN+rVV10 single point, 2 runs (38 atoms, 24 k-points, spin-polarised): 12 to 18 s each on 16 vCPUs (Intel Xeon).", "r²SCAN+rVV10 relaxation, 5 runs (38 atoms): from 9 s (24 k-points, 2 steps) to 49 s (16 k-points, 13 steps) on 16 vCPUs (Intel Xeon), summing to 2.4 min.", "r²SCAN+rVV10 single point with band energies, 3 runs (38 atoms, 24 k-points): from 11 s (bands at 15 k-points) to 46 s (bands at 102 k-points) on 16 vCPUs (Intel Xeon), summing to 71 s.", "Together these used 67 vCPU-minutes."]}}